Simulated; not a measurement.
{"formula": "Ca3HfPt4", "space_group": "P4/mmm", "property": "plasma frequency and Fermi velocity", "method": {"name": "r²SCAN", "program": "The DFT code and BoltzTraP2 26.3.1", "known_error": "In our tests on 28 metals, its plasma frequencies missed the measured ones by 13% in the median and were mostly too high, most of all in the magnets Fe and FeSn, at 1.7 and 2.6 times the measured."}, "notes": ["BoltzTraP2 interpolated the bands from 330 irreducible k-points. The sums over the Fermi surface are at 300 K, without spin–orbit coupling. The plasma frequency is Drude's, unscreened. All electrons are taken to have one mean free path λ, which isn't calculated. Correlations that make electrons heavier are left out."], "structure": {"cell": {"a": 3.374, "c": 14.306}, "sites": [["Ca", "1a", 0, 0, 0], ["Ca", "2g", 0, 0, 0.2495], ["Hf", "1b", 0, 0, 0.5], ["Pt", "2h", 0.5, 0.5, 0.1261], ["Pt", "2h", 0.5, 0.5, 0.3982]], "relaxed_in": "r²SCAN", "starting_structure": "a calculated one from the Alexandria database"}, "values": {"plasma_frequency_eV": 4.37, "rms_fermi_velocity_1e5_m_per_s": 6.12, "resistivity_times_mean_free_path_1e-16_ohm_m2": 17.4, "lowest_plasma_frequency_eV": 3.27, "highest_plasma_frequency_eV": 4.82, "resistivity_times_mean_free_path_along_best_axis_1e-16_ohm_m2": 15.2, "resistivity_times_mean_free_path_along_worst_axis_1e-16_ohm_m2": 24.4}, "ground_state": {"method": "r²SCAN", "program": "dft", "energy_above_hull_meV_per_atom": 30, "magnetic_order": "none"}, "notes_on_the_results": {"notes": ["The plasma frequency is 4.82 eV in the ab plane and 3.27 along c, with a root mean square of 4.37. On their own k-mesh, these sums have 0.40 states per eV and atom at the Fermi level.", "The resistivity times λ is 15.2 × 10⁻¹⁶ Ω m² in the ab plane and 24.4 along c, with a harmonic mean of 17.4."]}, "run_times": {"this_property": ["r²SCAN single point with band energies, 2 runs (8 atoms, 256 k-points): 24 s (bands at 63 k-points) and 28 s (bands at 132 k-points) on 4 vCPUs (AMD EPYC).", "r²SCAN single point with band energies, 3 runs (8 atoms, 256 k-points): from 10 s to 17 s (both of those: bands at 320 k-points) on 16 vCPUs (AMD EPYC), summing to 38 s.", "BoltzTraP2, band interpolation and Boltzmann transport, 3 runs (8 atoms, 6 bands): from 13 s (63 irreducible k-points) to 13 s (330 irreducible k-points) on 4 vCPUs (Intel Xeon), summing to 39 s.", "Together these used 16 vCPU-minutes."]}}